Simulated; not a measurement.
{"material": "amorphous Si₆₀La₁₈Al₁₂Ti₁₀ oxide", "family": "silicate glasses and oxynitrides", "design": {"base": "Si", "second": "Al", "second_percent": 12, "third": "La", "third_percent": 18, "fourth": "Ti", "fourth_percent": 10, "nitrogen": 0}, "nominal_atomic_percent": {"Al": 4.21, "La": 6.32, "O": 64.91, "Si": 21.05, "Ti": 3.51}, "method": "One cell of this glass, which learned potentials quenched from the melt and DFT then relaxed. One cell's values scatter about the glass's. Springs kept the hot anions from pairing. So fast a quench leaves more disorder than a real glass has, and the composition may really crystallise or unmix. VASP then calculated the cells in r²SCAN+rVV10 at one k-point, without spin. A cell counts as relaxed if no force is over 0.15 eV/Å. A learned potential proposes how the ions follow a strain or a field, and directions in which it slides are pinned. That can leave one cell's modulus a fifth too high. The moduli are Voigt's averages, an upper bound. Neighbours are counted within 1.32 times the cation's usual distance to its three nearest anions, and their means are over the cations. The mean bond length averages each kind of bond's median. The formation energy is from the elements' crystals and molecules, whose runs had their own cutoff and k-meshes, with no correction. The electrons' responses are plain r²SCAN's. The spectrum is of independent electrons on a finer mesh, with the empty bands raised by HSE06's shift. Tauc's line is fitted where α is 30,000 to 200,000 per cm, and no gap is given where it ends well below the cells' lowest transitions. The index is at 633 nm, from ε∞ in a finite field, with that spectrum's dispersion.", "check_against_measurements": {"summary": "Against measurements on dense films and bulk glasses of oxides and oxynitrides, this method's mean error, and its root-mean-square error in a change, were: density 1% low and 5% (45 cases); Young's modulus 18% low and 21% (29 cases); index 1% high and 3% (34 cases); dielectric constant κ 3% low and 37% (76 cases); Tauc gap 13% low and 23% (31 cases, and 1 with no value). Over amorphous materials of all sorts, they were 1% high and 2% for 50 bond lengths, and 1% high and 13% for 53 coordination numbers. No formation energy or thermal conductivity was compared.", "properties": {"density": {"bar": "met", "least_change_taken_as_resolved": "12%"}, "Young's modulus": {"bar": "missed, with an error in a change of 21% (23% among films), against a bar of 11% and 64% for predicting no change", "least_change_taken_as_resolved": "26%"}, "refractive index": {"bar": "missed, with an error in a change of 4.1% among films, against a bar of 3.5% and 19% for predicting no change", "least_change_taken_as_resolved": "7%"}, "dielectric constant κ": {"bar": "missed, with an error in a change of 37% (45% among films), against a bar of 15% and 90% for predicting no change", "least_change_taken_as_resolved": "57%"}, "Tauc gap": {"bar": "missed, with an error in a change of 23%, against a bar of 9% and 39% for predicting no change", "least_change_taken_as_resolved": "26%"}, "mean bond length": {"bar": "missed, with an error in a change of 2.7% among films, against a bar of 2% and 22% for predicting no change", "least_change_taken_as_resolved": "4%"}, "mean coordination number": {"bar": "missed, with an error in a change of 13% (15% among films), against a bar of 10% and 69% for predicting no change", "least_change_taken_as_resolved": "17%"}}}, "atoms_in_the_cell": {"Al": 4, "La": 6, "O": 65, "Si": 21, "Ti": 4}, "density_g_per_cm3": 3.34, "youngs_modulus_gpa": 71.412, "mean_coordination": 4.829, "mean_bond_length_angstrom": 1.944, "formation_energy_ev_per_atom": -3.164, "bulk_modulus_gpa": 37.88, "shear_modulus_gpa": 30.111, "failures": [], "structure_from_the_learned_potential": {"cubic_cell_side_angstrom": 11.127, "positions_angstrom": {"Al": [[7.92, 9.075, 3.22], [3.977, 0.29, 5.435], [9.284, 9.941, 7.724], [7.859, 5.169, 10.805]], "La": [[4.101, 0.664, 9.33], [6.752, 7.713, 9.071], [8.912, 5.221, 7.135], [10.086, 5.043, 3.461], [1.861, 3.259, 1.287], [5.521, 6.607, 5.018]], "O": [[4.137, 6.901, 9.55], [0.24, 10.724, 0.261], [6.26, 6.022, 7.253], [1.618, 8.855, 9.419], [7.332, 2.078, 4.896], [10.446, 3.852, 5.733], [8.627, 0.194, 11.037], [2.198, 7.208, 0.357], [5.609, 11.08, 4.918], [6.226, 5.795, 0.117], [2.481, 1.32, 0.005], [5.015, 4.491, 9.053], [6.496, 9.421, 2.264], [0.568, 6.846, 8.184], [4.531, 4.268, 6.464], [0.234, 3.042, 3.043], [3.678, 4.806, 0.045], [10.475, 0.695, 4.238], [8.357, 3.735, 3.097], [7.988, 10.916, 3.816], [4.438, 5.859, 2.214], [8.21, 5.887, 9.228], [0.883, 5.644, 1.929], [10.903, 9.201, 7.408], [8.493, 8.303, 7.023], [5.611, 3.544, 1.247], [10.005, 1.289, 1.685], [3.549, 2.783, 2.581], [3.721, 1.978, 5.397], [3.36, 10.113, 11.019], [3.923, 8.15, 3.556], [7.735, 3.476, 10.399], [9.569, 9.257, 4.61], [8.956, 11.066, 6.371], [3.836, 10.76, 7.064], [7.441, 7.977, 4.574], [4.543, 8.169, 0.802], [9.999, 0.053, 8.794], [4.01, 10.643, 2.342], [0.338, 1.953, 7.561], [2.377, 8.458, 7.047], [0.569, 5.387, 10.491], [0.041, 4.391, 8.095], [9.685, 6.651, 5.311], [5.992, 1.412, 2.744], [10.697, 7.606, 0.413], [6.054, 10.656, 10.795], [4.325, 9.227, 8.837], [7.742, 9.949, 8.826], [8.918, 5.813, 0.944], [7.467, 4.844, 5.285], [1.938, 3.668, 6.312], [2.083, 9.069, 2.221], [2.809, 10.377, 4.658], [4.915, 8.273, 6.414], [9.077, 2.544, 8.317], [5.717, 3.803, 3.797], [8.068, 8.095, 10.89], [8.978, 8.108, 2.278], [10.676, 1.912, 10.301], [1.341, 0.848, 2.404], [6.867, 1.274, 9.24], [3.574, 2.342, 8.019], [6.884, 3.482, 7.759], [2.461, 5.032, 8.803]], "Si": [[8.858, 8.006, 5.476], [0.711, 6.503, 0.574], [1.013, 8.413, 7.951], [5.679, 4.561, 7.589], [7.289, 3.607, 4.271], [9.341, 10.878, 4.868], [11.038, 1.467, 2.926], [3.858, 9.129, 7.236], [3.796, 5.344, 9.631], [7.45, 11.022, 9.988], [10.357, 1.582, 8.696], [3.413, 3.01, 6.565], [0.913, 5.461, 8.91], [9.091, 7.462, 0.808], [6.662, 0.814, 4.12], [7.621, 2.713, 9.017], [5.092, 5.034, 0.935], [3.148, 9.623, 3.329], [5.134, 2.812, 2.627], [10.153, 0.695, 0.179], [0.425, 3.396, 6.788]], "Ti": [[3.373, 7.388, 1.904], [5.247, 9.91, 1.191], [1.911, 10.978, 0.925], [3.184, 8.475, 10.188]]}}, "structure_relaxed_by_dft": {"cubic_cell_side_angstrom": 11.115, "positions_angstrom": {"Al": [[7.911, 9.087, 3.216], [3.946, 0.286, 5.42], [9.262, 9.913, 7.72], [7.865, 5.169, 10.795]], "La": [[4.088, 0.634, 9.287], [6.729, 7.712, 9.054], [8.945, 5.26, 7.14], [10.038, 5.053, 3.451], [1.852, 3.265, 1.279], [5.537, 6.581, 4.987]], "O": [[4.143, 6.899, 9.55], [0.253, 10.711, 0.25], [6.295, 6.012, 7.232], [1.601, 8.816, 9.409], [7.298, 2.075, 4.945], [10.449, 3.855, 5.732], [8.609, 0.179, 11.012], [2.194, 7.198, 0.341], [5.582, 11.044, 4.925], [6.241, 5.815, 0.122], [2.483, 1.34, 11.115], [5.036, 4.502, 9.045], [6.476, 9.408, 2.271], [0.549, 6.802, 8.178], [4.545, 4.275, 6.452], [0.203, 3.06, 3.001], [3.706, 4.799, 0.069], [10.445, 0.735, 4.243], [8.357, 3.659, 3.087], [7.966, 10.917, 3.83], [4.46, 5.879, 2.239], [8.223, 5.898, 9.227], [0.887, 5.704, 1.961], [10.863, 9.151, 7.397], [8.472, 8.28, 7.007], [5.668, 3.577, 1.291], [9.97, 1.253, 1.681], [3.558, 2.831, 2.562], [3.734, 1.984, 5.369], [3.35, 10.108, 11.006], [3.886, 8.146, 3.554], [7.737, 3.483, 10.37], [9.57, 9.272, 4.609], [8.934, 11.057, 6.384], [3.803, 10.728, 7.038], [7.46, 7.958, 4.555], [4.502, 8.151, 0.804], [10.02, 0.016, 8.79], [3.988, 10.633, 2.328], [0.348, 1.918, 7.531], [2.345, 8.43, 7.026], [0.559, 5.367, 10.508], [0.055, 4.336, 8.119], [9.725, 6.666, 5.296], [5.973, 1.43, 2.778], [10.679, 7.619, 0.385], [6.035, 10.591, 10.76], [4.298, 9.2, 8.816], [7.728, 9.936, 8.799], [8.908, 5.83, 0.959], [7.542, 4.861, 5.249], [1.95, 3.669, 6.311], [2.059, 9.055, 2.201], [2.755, 10.391, 4.638], [4.885, 8.232, 6.388], [9.075, 2.503, 8.296], [5.725, 3.83, 3.833], [8.047, 8.12, 10.879], [8.981, 8.135, 2.27], [10.667, 1.9, 10.285], [1.323, 0.859, 2.393], [6.852, 1.271, 9.238], [3.6, 2.349, 8.001], [6.893, 3.472, 7.732], [2.466, 5.013, 8.826]], "Si": [[8.871, 8.007, 5.46], [0.702, 6.516, 0.577], [0.992, 8.375, 7.945], [5.696, 4.56, 7.579], [7.304, 3.591, 4.284], [9.326, 10.89, 4.879], [11.003, 1.478, 2.911], [3.831, 9.093, 7.213], [3.81, 5.339, 9.638], [7.424, 10.997, 9.972], [10.359, 1.551, 8.677], [3.433, 3.013, 6.545], [0.914, 5.429, 8.923], [9.077, 7.484, 0.801], [6.637, 0.814, 4.149], [7.621, 2.702, 8.996], [5.119, 5.052, 0.96], [3.11, 9.623, 3.317], [5.141, 2.843, 2.654], [10.136, 0.677, 0.168], [0.436, 3.377, 6.784]], "Ti": [[3.334, 7.364, 1.925], [5.225, 9.873, 1.184], [1.914, 10.984, 0.915], [3.175, 8.46, 10.19]]}}, "run_times": ["melt and quench on the learned potential PET-MAD-S 1.6 (with VASP's single points, to correct its pressure), 6 runs (97 to 102 atoms): 5,523 to 6,739 s each on 4 vCPUs (AMD EPYC).", "r²SCAN+rVV10 relaxation in VASP, 6 runs (97 to 102 atoms): 638 to 3,144 s each on 16 vCPUs (AMD EPYC).", "r²SCAN response to a field in VASP, 4 runs (97 to 102 atoms): 1,736 to 3,341 s each on 16 vCPUs (AMD EPYC).", "r²SCAN response to a field in VASP (again, by damped steps, as the Born charges had missed their sum rule), 3 runs (97 to 102 atoms): 2,572 to 3,184 s each on 16 vCPUs (AMD EPYC).", "r²SCAN+rVV10 force constants in VASP, 4 runs (97 to 102 atoms): 763 to 1,411 s each on 16 vCPUs (AMD EPYC).", "r²SCAN+rVV10 elastic constants in VASP, 5 runs (97 to 102 atoms): 1,125 to 2,462 s each on 16 vCPUs (AMD EPYC, Intel Xeon).", "HSE06 levels in VASP, 4 runs (97 to 102 atoms): 212 to 270 s each on 16 vCPUs (AMD EPYC, Intel Xeon).", "r²SCAN optical spectrum in VASP, 4 runs (97 to 102 atoms): 790 to 1,315 s each on 16 vCPUs (AMD EPYC, Intel Xeon).", "r²SCAN+rVV10 elastic constants in VASP, with no result: 1,705 s on 16 vCPUs (AMD EPYC)."]}